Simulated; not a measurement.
{"formula": "ScMg5Ag6", "space_group": "Immm", "property": "plasma frequency and Fermi velocity", "method": {"name": "r²SCAN", "program": "The DFT code and BoltzTraP2 26.3.1", "known_error": "In our tests on 28 metals, its plasma frequencies missed the measured ones by 13% in the median and were mostly too high, most of all in the magnets Fe and FeSn, at 1.7 and 2.6 times the measured."}, "notes": ["BoltzTraP2 interpolated the bands from 2800 irreducible k-points. The sums over the Fermi surface are at 300 K, without spin–orbit coupling. The plasma frequency is Drude's, unscreened. All electrons are taken to have one mean free path λ, which isn't calculated. Correlations that make electrons heavier are left out."], "structure": {"cell": {"a": 4.723, "b": 6.642, "c": 14.099}, "sites": [["Sc", "2a", 0, 0, 0], ["Mg", "2d", 0.5, 0, 0.5], ["Mg", "4i", 0, 0, 0.3338], ["Mg", "4j", 0.5, 0, 0.1652], ["Ag", "4h", 0, 0.2492, 0.5], ["Ag", "8l", 0, 0.2524, 0.168]], "relaxed_in": "r²SCAN", "starting_structure": "a calculated one from the Alexandria database"}, "values": {"plasma_frequency_eV": 5.23, "rms_fermi_velocity_1e5_m_per_s": 7.02, "resistivity_times_mean_free_path_1e-16_ohm_m2": 13.5, "lowest_plasma_frequency_eV": 4.75, "highest_plasma_frequency_eV": 5.5, "resistivity_times_mean_free_path_along_best_axis_1e-16_ohm_m2": 12.5, "resistivity_times_mean_free_path_along_worst_axis_1e-16_ohm_m2": 16.0}, "ground_state": {"method": "r²SCAN", "program": "dft", "energy_above_hull_meV_per_atom": 21, "magnetic_order": "none"}, "notes_on_the_results": {"notes": ["The plasma frequency is 5.50 eV along b, 5.40 along a and 4.75 along c, with a root mean square of 5.23. On their own k-mesh, these sums have 0.39 states per eV and atom at the Fermi level.", "The resistivity times λ is 12.5 × 10⁻¹⁶ Ω m² along b, 12.5 along a and 16.0 along c, with a harmonic mean of 13.5."]}, "run_times": {"this_property": ["r²SCAN single point with band energies, 12 runs (12 atoms, 192 k-points): from 9 s (bands at 65 k-points) to 33 s (bands at 933 k-points) on 16 vCPUs (AMD EPYC), summing to 4.7 min.", "BoltzTraP2, band interpolation and Boltzmann transport, 5 runs (12 atoms, 9 bands): from 9 s (65 irreducible k-points) to 62 s (2,800 irreducible k-points) on 4 vCPUs (AMD EPYC), summing to 1.9 min.", "Together these used 83 vCPU-minutes."]}}